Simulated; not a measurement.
{"formula": "NiAu3", "space_group": "I4/mmm", "property": "Bader charges", "method": {"name": "r²SCAN, with Bader's analysis of the density", "program": "our DFT code", "known_error": "In our tests on over 100 crystals, our DFT code's and VASP's mean charges of an element differed by 0.01 e in the median, and by about 0.3 e at most, in perchlorates, where our DFT code's match a calculation with all the electrons."}, "notes": ["A Bader charge is not an oxidation state: in a salt it's usually smaller, and in an alloy it also counts how the atoms share the space.", "Our own script averages the atoms' charges, and gives any maximum of the density on a bond between two like atoms of a non-metal or metalloid to those atoms.", "Electrons between the atoms, as in an electride, count as an atom's unless the density has a maximum there.", "The values leave out spin–orbit coupling."], "caution": "The crystal's structure or ground state is in some doubt; see the notes after the results.", "structure": {"cell": {"a": 4.009, "c": 7.885}, "sites": [["Ni", "2a", 0, 0, 0], ["Au", "2b", 0, 0, 0.5], ["Au", "4d", 0, 0.5, 0.25]], "relaxed_in": "r²SCAN", "starting_structure": "a calculated one from the Open Quantum Materials Database"}, "values": {"mean_charges_e": {"Ni": 0.4, "Au": -0.13}, "mean_basin_volumes_Å3": {"Ni": 11.4, "Au": 17.3}}, "ground_state": {"method": "r²SCAN", "program": "our DFT code", "energy_above_hull_meV_per_atom": 99, "magnetic_order": "antiferromagnetic"}, "notes_on_the_results": {"notes": ["The remaining notes are on the crystal's structure and ground state.", "Another structure of this formula, one from Alexandria in space group P4/mmm, lies 45 meV per atom below the crystal.", "Only some starts reach its moments, and DFT often gives such a metal moments that the real one lacks, so this one's may not be real."]}, "run_times": {"this_property": ["Our DFT code, r²SCAN single point with Bader charges, 2 runs (8 atoms, 1,728 k-points, spin-polarised): 2.8 to 3.2 min each on 16 vCPUs (Intel Xeon)."]}}